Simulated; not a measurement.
{"formula": "PaUSbN2", "space_group": "I4mm", "property": "plasma frequency and Fermi velocity", "method": {"name": "r²SCAN", "program": "The DFT code and BoltzTraP2 26.3.1", "known_error": "In our tests on 28 metals, its plasma frequencies missed the measured ones by 13% in the median and were mostly too high, most of all in the magnets Fe and FeSn, at 1.7 and 2.6 times the measured."}, "notes": ["BoltzTraP2 interpolated the bands from 15177 irreducible k-points. The sums over the Fermi surface are at 300 K, without spin–orbit coupling, averaged over magnetic domains. The plasma frequency is Drude's, unscreened. All electrons are taken to have one mean free path λ, which isn't calculated. Correlations that make electrons heavier are left out.", "In reality an actinide's 5f bands are much changed by spin–orbit coupling and by correlation, which are left out, so these figures are only a rough guide wherever those bands reach the Fermi level.", "These are the figures of the magnetic order that is given, and can change much with that order.", "The remaining notes are on the crystal's structure and ground state.", "Few compounds of Pa have been made, so a missing competing phase is likelier than usual.", "A partly filled 5f shell has several states in r²SCAN, and a calculation can end in one that is up to 0.1 eV per atom above the lowest, with another gap and another ranking of the magnetic orders. In our tests, r²SCAN's volumes for metals with moments on uranium ran from 4% too small to 7% too large. In our tests against measurement, r²SCAN bound U₂N₃ too strongly, by 0.12 to 0.15 eV per atom, though it had UN's formation energy right.", "DFT can miss strong correlation in the 5f bands of protactinium and uranium, so the real states at the Fermi level may be quite different.", "r²SCAN can give a metal moments that are too large, or that the real one lacks, and can choose the wrong order."], "caution": "Some of these results are doubtful; see the notes after them.", "values": {"plasma_frequency_eV": 0.45, "rms_fermi_velocity_1e5_m_per_s": 1.31, "resistivity_times_mean_free_path_1e-16_ohm_m2": 366, "lowest_plasma_frequency_eV": 0.24, "highest_plasma_frequency_eV": 0.52, "resistivity_times_mean_free_path_along_best_axis_1e-16_ohm_m2": 279, "resistivity_times_mean_free_path_along_worst_axis_1e-16_ohm_m2": 961, "spin_polarisation_of_current_percent": 100}, "structure": {"cell": {"a": 3.923, "c": 12.513}, "sites": [["Pa", "2a", 0, 0, 0], ["U", "2a", 0, 0, 0.3151], ["Sb", "2a", 0, 0, 0.6582], ["N", "4b", 0, 0.5, 0.4124]], "relaxed_in": "r²SCAN", "starting_structure": "a calculated one from the Alexandria database"}, "ground_state": {"method": "r²SCAN", "program": "dft", "energy_above_hull_meV_per_atom": 0, "magnetic_order": "ferromagnetic", "kind_of_order_is_decided_in_this_method": false}, "notes_on_the_results": {"notes": ["The plasma frequency is 0.52 eV in the ab plane and 0.24 along c, with a root mean square of 0.45.", "The resistivity times λ is 279 × 10⁻¹⁶ Ω m² in the ab plane and 961 along c, with a harmonic mean of 366.", "The mean plasma frequency is 0.44 eV for the majority spin and 0.02 eV for the minority spin, which add in squares. In these sums the two spins have 0.09 and 0.00 states per eV and atom. With one relaxation time, the current's spin polarisation is 100%, in favour of the majority spin.", "In this method it has few carriers, whose number rests on a slight overlap of the bands, so these figures are only rough.", "The remaining notes are on the crystal's structure and ground state.", "The ground state's moments on uranium are the spins alone, without the orbital moments that spin–orbit coupling brings. The real moments on uranium, and their order, may be quite different, and in many such metals they vanish.", "The magnetic order is undecided, since an order that lay near or below parallel spins in rougher runs has no final run on this structure.", "A distortion to a lower symmetry strains the crystal by up to 0.3%, which is averaged out in the structure that is given.", "The ground state's bands, in r²SCAN, touch or overlap only slightly, and that functional can close a real gap.", "Spin–orbit coupling takes the ground state's density of states at the Fermi level from 0.12 to 0.29 per eV per atom."]}, "run_times": {"this_property": ["r²SCAN single point with band energies, 24 runs (5 atoms, 1,125 k-points, spin-polarised): from 55 s (bands at 230 k-points) to 2.9 min (bands at 1,265 k-points) on 16 vCPUs (Intel Xeon), summing to 34 min.", "BoltzTraP2, band interpolation and Boltzmann transport, 3 runs (5 atoms, 9 bands): from 5 s (230 irreducible k-points) to 18 s (1,708 irreducible k-points) on 4 vCPUs (AMD EPYC), summing to 29 s.", "BoltzTraP2, band interpolation and Boltzmann transport, 2 runs (5 atoms, 9 bands): 55 s (5,080 irreducible k-points) and 12 min (15,177 irreducible k-points) on 32 vCPUs.", "Together these used 16 vCPU-hours."]}}